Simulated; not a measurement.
{"formula": "CoNi", "space_group": "P4/nmm", "property": "plasma frequency and Fermi velocity", "method": {"name": "r²SCAN", "program": "The DFT code and BoltzTraP2 26.3.1", "known_error": "In our tests on 28 metals, its plasma frequencies missed the measured ones by 13% in the median and were mostly too high, most of all in the magnets Fe and FeSn, at 1.7 and 2.6 times the measured."}, "notes": ["BoltzTraP2 interpolated the bands from 420 irreducible k-points. The sums over the Fermi surface are at 300 K, without spin–orbit coupling. The plasma frequency is Drude's, unscreened. All electrons are taken to have one mean free path λ, which isn't calculated. Correlations that make electrons heavier are left out.", "These are the figures of the magnetic order that is given, and can change much with that order.", "The remaining notes are on the crystal's structure and ground state.", "r²SCAN puts the magnetic metals Cr, Fe and Co too low in energy beside many of their compounds, so one that has been made can seem unstable, most of all where that element is among its competing phases.", "r²SCAN can give a metal moments that are too large, or that the real one lacks, and can choose the wrong order."], "values": {"plasma_frequency_eV": 7.2, "rms_fermi_velocity_1e5_m_per_s": 5.05, "resistivity_times_mean_free_path_1e-16_ohm_m2": 6.19, "lowest_plasma_frequency_eV": 6.94, "highest_plasma_frequency_eV": 7.33, "resistivity_times_mean_free_path_along_best_axis_1e-16_ohm_m2": 5.74, "resistivity_times_mean_free_path_along_worst_axis_1e-16_ohm_m2": 7.34, "spin_polarisation_of_current_percent": 44}, "structure": {"origin_choice": 2, "cell": {"a": 2.47, "c": 6.959}, "sites": [["Co", "2c", 0.25, 0.25, 0.1241], ["Ni", "2c", 0.25, 0.25, 0.6264]], "relaxed_in": "r²SCAN", "starting_structure": "a calculated one from the Alexandria database"}, "ground_state": {"method": "r²SCAN", "program": "dft", "energy_above_hull_meV_per_atom": 27, "magnetic_order": "ferromagnetic"}, "notes_on_the_results": {"notes": ["The plasma frequency is 7.33 eV in the ab plane and 6.94 along c, with a root mean square of 7.20.", "The resistivity times λ is 5.74 × 10⁻¹⁶ Ω m² in the ab plane and 7.34 along c, with a harmonic mean of 6.19.", "The mean plasma frequency is 6.11 eV for the majority spin and 3.80 eV for the minority spin, which add in squares. In these sums the two spins have 0.13 and 0.69 states per eV and atom, with root-mean-square velocities of 10.7 and 2.91 × 10⁵ m/s. With one relaxation time, the current's spin polarisation is 44%, in favour of the majority spin.", "The remaining notes are on the crystal's structure and ground state.", "The crystal lies 27 meV per atom above another structure of this formula, one from our own calculations in space group Pmma."]}, "run_times": {"this_property": ["r²SCAN single point with band energies, 3 runs (4 atoms, 5,054 k-points, spin-polarised): from 12 s (bands at 420 k-points) to 15 s (bands at 320 k-points) on 16 vCPUs (AMD EPYC), summing to 40 s.", "BoltzTraP2, band interpolation and Boltzmann transport, 2 runs (4 atoms, 14 bands): 27 s (420 irreducible k-points) and 31 s (168 irreducible k-points) on 4 vCPUs (Intel Xeon).", "Together these used 15 vCPU-minutes."]}}